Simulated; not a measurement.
{"formula": "V2B3", "space_group": "Cmcm", "property": "thermal expansion", "method": {"name": "the quasi-harmonic approximation to first order (Grüneisen's relation), by finite displacements in r²SCAN", "program": "The DFT code for the forces and stresses, with our own scripts for the phonons and their sums", "known_error": "In our test of r²SCAN on 24 metals, mostly elements, the mean coefficient near 300 K was typically 10% from the measured one, and nine in ten were within 27%, while along an axis r²SCAN and PBEsol differed by up to 7 × 10⁻⁶/K in seven metals, and by 17 in a layered one."}, "notes": ["The phonons are frozen waves at 4 special wavevectors, in supercells of up to 20 atoms, with the crystal pulled and pushed by up to 0.8%.", "The modes and the stiffness are kept as at 0 K, so above 300 K a real crystal's coefficient usually rises further than these do.", "The full quasi-harmonic approximation, which lets the crystal soften as it swells and here, as a simplification, takes each frequency as a straight line in the strain, is no surer than the first order.", "The middle third of the modes may mix unlike ones, so its mean frequency may be that of none of them.", "In our test, a finer set of wavevectors typically moved the Grüneisen parameter of a group of modes by under 0.1, but by up to 0.4, and its mean frequency by up to 6%.", "The listed modes are at the volume of 0 K, and their Grüneisen parameters are for pressure from all sides. A single mode's is less sure than a group's, above all at a low frequency.", "In a metal the axes are much less sure than their mean.", "Left out are defects, melting and other changes of phase, and any anharmonicity beyond the modes' shift with strain.", "A mean coefficient is over the directions, and at one temperature unless a range is named. The bulk moduli are Reuss's bound. Those at 0 and 300 K are the static lattice's at those temperatures' volumes, so they have only the softening that comes from swelling. The modes are grouped by frequency, and their Grüneisen parameters are weighted by heat capacity. Those, the thermal pressures and any compliances are at the volume of 0 K with zero-point motion, and the mean coefficient is the thermal pressure over three times the modulus there.", "Wavevectors q are in the reciprocal axes of the conventional cell. After ≡ comes the shortest equivalent one."], "values": {"mean_linear_expansion_at_300_K_1e-6_per_K": 5.6, "expansion_by_axis_at_300_K_1e-6_per_K": {"a": 8.3, "b": 4.1, "c": 4.3}, "thermal_pressure_by_axis_at_300_K_MPa_per_K": {"a": 5.3, "b": 4.2, "c": 4.3}, "compliances_at_0_K_per_TPa": {"S11": 2.17, "S22": 1.59, "S33": 1.62, "S12": -0.36, "S13": -0.38, "S23": -0.18}, "mean_linear_expansion_by_temperature_1e-6_per_K": {"100 K": 1.3, "200 K": 3.9, "300 K": 5.6, "400 K": 6.6, "500 K": 7.2, "700 K": 7.9, "1000 K": 8.4, "1300 K": 8.6}, "mean_linear_expansion_from_300_to_1000_K_1e-6_per_K": 7.5, "fully_quasi_harmonic_expansion_at_300_K_1e-6_per_K": 5.7, "electrons_part_of_expansion_1e-6_per_K": 0.1, "mean_gruneisen_parameter_at_300_K": 1.48, "mean_frequency_by_third_of_the_modes_cm-1": {"lowest": 265, "middle": 495, "highest": 768}, "gruneisen_parameter_by_third_of_the_modes": {"lowest": 1.6, "middle": 1.4, "highest": 1.3}, "part_of_mean_expansion_by_third_of_the_modes_1e-6_per_K": {"lowest": 2.8, "middle": 1.7, "highest": 0.9}, "thermal_pressure_at_300_K_MPa_per_K": 4.7, "zero_point_swelling_percent_of_volume": 0.88, "volume_at_300_K_Å3_per_atom": 8.32, "density_at_300_K_g_per_cm3": 5.36, "static_bulk_modulus_GPa": 290, "bulk_modulus_at_0_K_GPa": 282, "bulk_modulus_at_300_K_GPa": 280, "heat_capacity_at_constant_pressure_at_300_K_J_per_K_mol_atoms": 16.0, "specific_heat_at_300_K_J_per_g_K": 0.596, "electrons_part_of_heat_capacity_J_per_K_mol_atoms": 0.3, "calculated_wavevectors": [{"at": "q = (1, 0, 0) ≡ (0, 1, 0)", "percent_of_zone": 25.0, "modes_as_cm-1_and_gruneisen_parameter": [[112, 1.3], [115, 1.1], [120, 1.5], [128, 1.0], [187, 1.6], [189, 1.3], [265, 1.51], [267, 2.02], [269, 1.62], [271, 1.57], [311, 1.78], [355, 1.65], [491, 1.58], [502, 1.55], [505, 1.85], [524, 1.21], [525, 1.35], [528, 1.23], [557, 1.38], [562, 1.4], [562, 1.25], [577, 1.47], [577, 1.38], [652, 1.28], [754, 1.07], [838, 1.4], [848, 1.41], [890, 1.32], [918, 1.37], [922, 1.33]]}, {"at": "q = (1/2, 1/2, 0)", "percent_of_zone": 25.0, "modes_as_cm-1_and_gruneisen_parameter": [[262, 1.93], [271, 1.41], [273, 1.77], [274, 1.77], [282, 2.38], [290, 2.1], [294, 1.56], [296, 1.61], [302, 1.41], [310, 1.5], [334, 1.51], [341, 1.64], [452, 1.44], [482, 1.65], [492, 1.28], [507, 1.11], [536, 1.61], [556, 1.48], [581, 0.87], [599, 1.43], [602, 1.44], [622, 1.06], [627, 1.01], [631, 1.27], [746, 1.06], [844, 1.39], [845, 1.38], [872, 1.34], [902, 1.33], [914, 1.38]]}, {"at": "q = (1, 0, 1/2) ≡ (0, 1, 1/2)", "percent_of_zone": 25.0, "modes_as_cm-1_and_gruneisen_parameter": [[268, 1.68], [268, 1.68], [272, 2.19], [272, 2.19], [280, 1.84], [280, 1.84], [290, 1.67], [290, 1.67], [311, 1.46], [311, 1.46], [335, 1.45], [335, 1.45], [513, 1.32], [513, 1.32], [529, 1.29], [529, 1.29], [555, 1.38], [555, 1.38], [564, 1.26], [564, 1.26], [568, 0.95], [568, 0.95], [750, 1.13], [750, 1.13], [790, 1.26], [790, 1.26], [855, 1.28], [855, 1.28], [918, 1.44], [918, 1.44]]}, {"at": "q = (1/2, 1/2, 1/2)", "percent_of_zone": 25.0, "modes_as_cm-1_and_gruneisen_parameter": [[273, 1.41], [273, 1.41], [288, 1.62], [288, 1.62], [297, 2.29], [297, 2.29], [312, 1.17], [312, 1.17], [319, 1.39], [319, 1.39], [346, 1.74], [346, 1.74], [520, 1.17], [520, 1.17], [555, 1.3], [555, 1.3], [563, 1.0], [563, 1.0], [599, 1.35], [599, 1.35], [604, 1.1], [604, 1.1], [735, 1.16], [735, 1.16], [780, 1.3], [780, 1.3], [833, 1.29], [833, 1.29], [911, 1.45], [911, 1.45]]}]}, "measured": ["Measured: heat capacity 83 J/(mol K), or 16.6 J/(K·mol of atoms) (298 K).", "Measured: heat capacity 83 J/(mol K) (298 K).", "Measured: volume 8.41 Å³/atom (diffraction)."], "structure": {"cell": {"a": 3.022, "b": 18.337, "c": 2.97}, "sites": [["V", "4c", 0, 0.0706, 0.25], ["V", "4c", 0, 0.7949, 0.25], ["B", "4c", 0, 0.3823, 0.25], ["B", "4c", 0, 0.4764, 0.25], ["B", "4c", 0, 0.669, 0.25]], "relaxed_in": "r²SCAN", "starting_structure": "a measured one from the Crystallography Open Database"}, "ground_state": {"method": "r²SCAN", "program": "dft", "energy_above_hull_meV_per_atom": 2, "magnetic_order": "none"}, "notes_on_the_results": {"notes": ["The wavevectors were chosen by the learned potentials PET-OMAD and PET-MAD, which give 5.8 and 7.0 × 10⁻⁶/K for the mean coefficient at 300 K, on structures that the potentials relaxed and DFT didn't. To judge by them, this set may miss the mean coefficient by 0.1 × 10⁻⁶/K, and an axis by 0.6.", "No mode at these wavevectors has a negative Grüneisen parameter.", "In DFT the crystal has no imaginary mode at the wavevectors that were calculated for these numbers, near the volume that zero-point motion gives it. The electrons are smeared by 0.25 eV, which can hide an instability that comes from states near the Fermi level. The crystal is stable throughout the zone in the learned potentials PET-OMAD, PET-MAD and PET-OMat, on structures that the potentials relaxed and DFT didn't.", "A separate calculation of its harmonic spectrum, by frozen waves, found no imaginary mode at its own wavevectors."]}, "run_times": {"this_property": ["The learned potential PET-OMAD, relaxation, and quasi-harmonic phonons in supercells (10-atom unit cell): 5.9 min on 4 vCPUs (AMD EPYC).", "The learned potential PET-MAD, relaxation, and quasi-harmonic phonons in supercells (10-atom unit cell): 7.6 min on 4 vCPUs (AMD EPYC).", "The learned potential PET-OMat, relaxation, and quasi-harmonic phonons in supercells (10-atom unit cell): 5.7 min on 4 vCPUs (AMD EPYC).", "r²SCAN single point, 26 runs (10 atoms, 720 k-points): 18 to 36 s each on 4 vCPUs (Intel Xeon), summing to 11 min.", "r²SCAN single point, 168 runs (20 atoms): from 7 s (162 k-points) to 38 s (180 k-points) on 16 vCPUs, summing to 47 min.", "Together these used 14 vCPU-hours."]}}